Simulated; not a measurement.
{"series": "Exchange of hydroxide, oxide or water for C₃H₄O₄, to give M(III) with 1 × malonate, at a net charge of 0", "what_changes": "the element M", "about": "These values are gathered from the members' own records, and the series may have further members that aren't given here. A pair of members is compared in the methods that have both. The methods disagree on it if two put it in opposite orders, each by more than any stated margin, and it's otherwise too close to tell if one is within that margin. Signs are counted likewise. A percentage is null where the mean size is within the margin. Agreement between methods doesn't show that they're right.", "quantities": [{"quantity": "log₁₀ K of exchange, with 12 outer waters", "methods_and_checks": ["Single points in def2-TZVPD and SMD water, with any CCSD(T) in a local approximation (DLPNO) and near its basis limit, on B3LYP-D4's structures and vibrations of the lowest forms that a learned potential proposed, at 25 °C. Any CCSD(T) has ωB97M-V's outer waters. All methods share their arrangements, which scatter by about 6 kJ/mol a solute, so small differences between members may be chance. We found too few measured constants of this sort to check it. As a rough guide, this is the check of our binding constants. Against 553 binding constants that were measured, or follow from measured constants, ωB97M-V's values with 12 outer waters were 2.5 powers of ten off on average (50% of their mean size), with a mean error of +1.8."]}, {"quantity": "log₁₀ K of exchange, with no outer waters", "methods_and_checks": ["Single points in def2-TZVPD and SMD water, with any CCSD(T) in a local approximation (DLPNO) and near its basis limit, on B3LYP-D4's structures and vibrations of the lowest forms that a learned potential proposed, at 25 °C. Each species' form was chosen by ωB97M-V, allowing for outer waters, and so needn't be its lowest without them, or in another method. We found too few measured constants of this sort to check it. As a rough guide, this is the check of our binding constants. Against 553 binding constants that were measured, or follow from measured constants, ωB97M-V's values with no outer waters were 9.3 powers of ten off on average (185% of their mean size), with a mean error of +9.3."]}, {"quantity": "the product's shortest bond from the centre to that ligand, in Å", "methods_and_checks": ["B3LYP-D4 in C-PCM water, with no outer waters. Each species' form was chosen by ωB97M-V, allowing for outer waters, and so needn't be its lowest without them, or in another method."], "members": [{"member": "B", "note": "In [B(C₃H₃O₄)(OH)₂(H₂O)].", "B3LYP-D4": 1.49}, {"member": "As", "note": "In [As(C₃H₃O₄)(OH)₂].", "B3LYP-D4": 1.952}, {"member": "Sb", "note": "In [Sb(C₃H₂O₄)(OH)(H₂O)].", "B3LYP-D4": 2.084}]}]}